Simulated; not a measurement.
{"formula": "Ag3MoI2Br6", "space_group": "C2/m", "property": "relaxed structure and formation energy", "method": {"name": "r²SCAN+U+rVV10 (U = 2.7 eV on Mo)", "program": "dft", "known_error": "On oxides and halides with a U in our tests, it missed measured formation enthalpies by 0.03 eV per atom and volumes by 2% on average. Its competing phases and elements may have used any of our builds. Put on one zero, their energies agreed within 0.13 meV per atom in nine of ten, but about one magnetic run in fifty ended in another state."}, "notes": ["A learned potential took the relaxation's first steps, and DFT finished it. No distortion of lower symmetry was looked for, except any that an order of spins or orbitals brings, so the crystal may be unstable against one.", "The values with spin–orbit coupling rest on a further run, with no atom moved and the spins started along c. All the others leave it out.", "The hull is built from a list of measured and predicted phases of these elements, in the same method. Most of those were relaxed by a learned potential and then loosely by DFT, which in a few left the potential's cell as it was.", "The energies of the metals with a U, and of O₂, F₂ and Cl₂, each have a shift that is fitted to measured formation enthalpies.", "The states at the Fermi level are averaged over about 0.1 eV.", "A label such as Ag1 counts that element's sites, in the structure's order.", "Our list of phases has no other structure of this formula, so none was compared.", "r²SCAN+U+rVV10 can choose the wrong magnetic order, or give one to a crystal that really has none."], "caution": "Some of these results are doubtful; see the notes after them.", "values": {"formation_energy_eV_per_atom": -0.462, "energy_above_hull_meV_per_atom": 54, "band_gap_eV": 0.0, "states_at_fermi_level_per_eV_per_atom": 0.43, "unenhanced_sommerfeld_coefficient_mJ_per_K2_per_mol_of_atoms": 1.02, "density_g_per_cm3": 5.61, "volume_Å3_per_atom": 28.43, "magnetic_order": "ferromagnetic", "kind_of_order_is_decided_in_this_method": true, "net_moment_μB_per_formula_unit": 1.5, "formation_energy_with_spin_orbit_eV_per_atom": -0.46, "band_gap_with_spin_orbit_eV": 0.0, "states_at_fermi_level_with_spin_orbit_per_eV_per_atom": 0.47, "dimensions_of_bonding": 3, "is_polar": false, "nearest_neighbours_Å": {"Mo–Br": 2.59, "Ag–I": 2.78}, "neighbours": {"Ag1": "2 I at 2.82 Å and 4 Br at 2.87 Å [AgI₂Br₄ octahedron, angles 85 to 95°]", "Ag2": "2 I at 2.78 Å and 4 Br (2 at 2.84 and 2 at 2.86 Å) [AgI₂Br₄ octahedron, angles 80 to 100°]", "Mo": "6 Br (2 at 2.59 and 4 at 2.62 Å) [MoBr₆ octahedron]", "I": "3 Ag (2 at 2.78 and 1 at 2.82 Å)", "Br1": "1 Mo at 2.59 Å and 2 Ag at 2.86 Å", "Br2": "1 Mo at 2.62 Å and 2 Ag at 2.84 and 2.87 Å"}, "shortest_distances_of_other_pairs_Å": {"Ag–Ag": 3.89}, "lowest_mixture_of_other_formulas": [{"formula": "AgBr", "space_group": "Fm-3m", "share_of_atoms": 0.5, "formation_energy_eV_per_atom": -0.436, "structure_is_from": "the Materials Project"}, {"formula": "MoBr3", "space_group": "R-3", "share_of_atoms": 0.333, "formation_energy_eV_per_atom": -0.895, "structure_is_by_analogy": true}, {"formula": "I2", "share_of_atoms": 0.167}], "energy_above_that_mixture_meV_per_atom": 54}, "structure": {"cell": {"a": 14.151, "b": 7.785, "c": 6.197, "beta": 91.81}, "sites": [["Ag", "2a", 0, 0, 0], ["Ag", "4f", 0.25, 0.25, 0.5], ["Mo", "2d", 0, 0.5, 0.5], ["I", "4i", 0.1775, 0, 0.2205], ["Br", "4i", 0.355, 0, 0.7458], ["Br", "8j", 0.0817, 0.2603, 0.737]], "relaxed_in": "r²SCAN+U+rVV10 (U = 2.7 eV on Mo)", "before_relaxation": {"source": "a calculated one from the Alexandria database", "space_group": "C2/m", "cell": {"a": 15.012, "b": 8.038, "c": 6.277, "beta": 96.7}, "sites": [["Ag", "2a", 0, 0, 0], ["Ag", "4f", 0.25, 0.25, 0.5], ["Mo", "2d", 0, 0.5, 0.5], ["I", "4i", 0.1759, 0, 0.2271], ["Br", "4i", 0.37, 0, 0.7239], ["Br", "8j", 0.0782, 0.2764, 0.7374]]}}, "notes_on_the_results": {"notes": ["Through its 2 I and 4 Br, Ag1 shares corners with 8 Ag (Ag–I/Br–Ag 127 to 129°) and 4 Mo. Through its 2 I and 4 Br, Ag2 shares edges with 2 Ag and 2 Mo, and corners with 4 Ag (Ag–I/Br–Ag 127 to 129°). Through its 6 Br, Mo shares edges with 4 Ag, and corners with 4 Ag.", "The formation energy is relative to fcc Ag, Mo's fitted energy, solid I₂ and solid Br₂.", "Occupations of the d shells' natural orbitals, out of 1 for each spin, with U = 2.7 eV on Mo: Mo, majority 0.98, 0.95 × 2, 0.41 × 2 and minority 0.31 × 2, 0.10, 0.09 × 2.", "The electrons with a U may settle in several states, and this is the lowest that a search found in this cell.", "The crystal comes out as a metal with its U, which suits insulators: a U favours moments, and an order of charges or orbitals that would open a gap can be missed."]}, "run_times": {"relaxation_and_ground_state": ["The learned potential PET-MAD, first guess at the structure, which DFT may not use (12 atoms): 10 s on 4 vCPUs (AMD EPYC).", "r²SCAN+U+rVV10 single point, 13 runs (12 atoms): from 15 s (18 k-points, spin-polarised, light settings) to 48 s (30 k-points, spin-polarised) on 4 vCPUs (Intel Xeon), summing to 5.2 min.", "r²SCAN+U+rVV10 single point, 27 runs (spin-polarised): from 10 s (12 atoms, 80 k-points, light settings) to 7.4 min (48 atoms, 96 k-points) on 16 vCPUs, summing to 21 min.", "r²SCAN+U+rVV10 search for the lowest filling of the orbitals, 2 runs (12 atoms, 9 k-points, spin-polarised, light settings): 31 s to 3.4 min each on 4 vCPUs (Intel Xeon).", "r²SCAN+U+rVV10 relaxation (12 atoms, 120 k-points, spin-polarised, 7 steps): 30 s on 16 vCPUs (Intel Xeon).", "r²SCAN+U+rVV10 single point with band energies, 3 runs (12 atoms, 384 k-points, spin-polarised): from 44 s (bands at 30 k-points) to 1.7 min (bands at 229 k-points) on 16 vCPUs (Intel Xeon), summing to 3.4 min.", "r²SCAN+U+rVV10 single point with density of states (12 atoms, 60 k-points, 480-point k-mesh for the density of states, spin-polarised): 32 s on 16 vCPUs (Intel Xeon).", "r²SCAN+U+rVV10+SOC single point with density of states (12 atoms, 60 k-points, 480-point k-mesh for the density of states): 98 s on 16 vCPUs (Intel Xeon).", "Together these used 7.8 vCPU-hours."]}}